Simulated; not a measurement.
{"formula": "GaSb", "space_group": "F-43m", "property": "a dopant's or impurity's charge states, levels and formation energy", "of": {"defect": "interstitial P"}, "series": ["Guests between the atoms in GaSb (F-43m)", "P between the atoms in different crystals"], "results": {"r²SCAN+rVV10": {"method": {"name": "r²SCAN+rVV10 supercell at one k-point, searched from several starting structures in PBEsol, corrected for its size, and set against HSE06's band edges, with the energies of the states that are stable or nearly so from a larger supercell of 128 atoms at four k-points", "program": "VASP 6.6.1 for the supercells and the alignment of the band edges, and our DFT code for the host's permittivities, gap in HSE06 and competing phases, with our own scripts for the search, the relaxations and the size correction", "known_error": "As it's run here, against 10 measured levels of interstitials (all in Si or Ge), this method was 0.08 eV off on average, or 7% of the gap (18% at worst), where guessing mid-gap is 27% off. Any that it didn't find in the gap (2) count as at its edge. That passed our mark. The tests of the method as it's run here weren't blind: the calculation, and our rules for which values count, were refined after results on those cases had been seen, though nothing was fitted to them. Localised holes have come out as much as 0.8 eV too deep, which for Zn in Ga₂O₃ was 108% of the measured depth. Formation energies were checked only for 8 interstitial 3d metals in Si, and were 0.43 eV (16%) from measured ones on average, and mostly too low.", "formation_energies": "They are VASP's, all lowered by 0.04 eV, which is our DFT code's difference from it on single points at a charge of +1, each with its own elements. That is because VASP's PAW files here are lighter."}, "values": {"host_band_gap_in_HSE06_eV": 0.88, "stable_charges": null, "transition_levels": [{"charges": "+1/0", "above_valence_band_eV": null, "below_conduction_band_eV": null}, {"charges": "0/-1", "above_valence_band_eV": null, "below_conduction_band_eV": null}], "formation_energy_with_fermi_level_at_valence_band_top_eV": {"+1": 2.87, "0": null, "-1": 3.82, "-2": 5.04}, "formation_energy_with_fermi_level_in_mid_gap_eV": null, "growth_for_these_energies": {"favours_the_defect": "most", "chemical_potentials_from_elements_at_0_K_eV": {"P": -0.61}, "in_equilibrium_with": ["elemental Sb", "solid GaP from the Materials Project"]}, "unpaired_electrons": {"+1": 0, "0": 1, "-1": 0}}, "bader_charges": {"method": "Bader's partition of r²SCAN+rVV10's density in our DFT code, on VASP's structures and spins, in units of e. They are usually much smaller than formal charges.", "by_the_cell's_charge": {"+1": {"guest": -0.69, "nearest_neighbours": [{"element": "Ga", "count": 1, "mean_charge": 0.46, "in_the_perfect_crystal": 0.37}, {"element": "Sb", "count": 2, "mean_charge": -0.08, "in_the_perfect_crystal": -0.37}]}, "−1": {"guest": -0.83, "nearest_neighbours": [{"element": "Ga", "count": 2, "mean_charge": 0.5, "in_the_perfect_crystal": 0.37}, {"element": "Sb", "count": 1, "mean_charge": -0.21, "in_the_perfect_crystal": -0.37}]}}}, "second_code": {"method": "Our DFT code repeated the stable states in r²SCAN+rVV10 as single points on VASP's structures and spins, with its own PAW files and its own energies of the elements. It then searched each for a lower electronic state, with the spin free and the atoms held. The structures, the band edges, any change in a larger supercell and any hydrogen-like estimate are taken from the first calculation, so those aren't checked. For a localised carrier only the closed shell at its structure was repeated, since its energy is taken from that.", "search_by_charge": {"+1": "It found no state more than 0.05 eV lower.", "−1": "It found no state more than 0.05 eV lower."}}}, "HSE06": {"method": {"name": "HSE06 supercell at one k-point, with the atoms relaxed from where r²SCAN+rVV10 left them after a search in PBEsol, and corrected for its size, with r²SCAN+rVV10's changes of energy in a larger supercell of 128 atoms at four k-points", "program": "Our DFT code, after the semilocal runs in VASP 6.6.1, with our own scripts for the search, the relaxations and the size correction", "known_error": "As it's run here, against 9 measured levels of interstitials (all in Si or Ge), this method was 0.13 eV off on average, or 12% of the gap (28% at worst), where guessing mid-gap is 26% off. Any that it didn't find in the gap (2) count as at its edge. That missed our pass mark, since it lacked over a fifth of the levels. It gave no value for 1 more. The tests of the method as it's run here weren't blind: the calculation, and our rules for which values count, were refined after results on those cases had been seen, though nothing was fitted to them. It usually binds a localised hole less deeply than the study in r²SCAN does."}, "values": {"host_band_gap_eV": 0.88, "stable_charges": [1, -1], "further_charges_may_be_stable": true, "transition_levels": [{"charges": "+1/-1", "above_valence_band_eV": 0.49, "below_conduction_band_eV": 0.39}]}}, "DD-RSH-CAM": {"method": {"name": "DD-RSH-CAM supercell at one k-point, with the atoms relaxed from where r²SCAN+rVV10 left them after a search in PBEsol, and corrected for its size, with r²SCAN+rVV10's changes of energy in a larger supercell of 128 atoms at four k-points", "program": "Our DFT code, after the semilocal runs in VASP 6.6.1, with our own scripts for the search, the relaxations and the size correction", "known_error": "As it's run here, against 9 measured levels of interstitials (all in Si or Ge), this method was 0.23 eV off on average, or 20% of the gap (54% at worst), and mostly too high, where guessing mid-gap is 26% off. Any that it didn't find in the gap (2) count as at its edge. That missed our pass mark, since it lacked over a fifth of the levels. It gave no value for 1 more. The tests of the method as it's run here weren't blind: the calculation, and our rules for which values count, were refined after results on those cases had been seen, though nothing was fitted to them. Localised holes have come out over 1 eV too deep, which for Li in MgO is over 150% of the measured depth."}, "values": {"host_band_gap_eV": 1.01, "stable_charges": [1, -1], "further_charges_may_be_stable": true, "transition_levels": [{"charges": "+1/-1", "above_valence_band_eV": 0.44, "below_conduction_band_eV": 0.57}]}}}, "formation_energy_from_the_elements_in_mid_gap": {"about": "The guest comes from its element at 0 K, and any atom that it replaces returns to its own, so no compound limits their chemical potentials. The Fermi level is in the middle of HSE06's gap, and each method has its own lowest charge there. The elements have r²SCAN's structures and magnetic orders in each method, but for weak moments and moves worth under 0.05 eV, and any change that r²SCAN found in a larger supercell is added in each. Unless it's noted otherwise, the r²SCAN and rev-vdW-DF2 values are VASP's, shifted by our DFT code's difference from it on single points in r²SCAN. The HSE06 value comes from the same code and supercells as its levels, with no dispersion forces. The rev-vdW-DF2 value comes from single points in VASP on r²SCAN's structures and spins, at each charge within 0.5 eV of the lowest in r²SCAN. HSE06's and rev-vdW-DF2's formation energies haven't been checked against measurements.", "r²SCAN+rVV10": {"no_value": "It isn't settled in this method."}, "HSE06": {"program": "our DFT code", "charge": 1, "energy_eV": 2.86, "by_charge_with_fermi_level_at_valence_band_top_eV": {"+1": 2.42, "−1": 3.39}}, "rev-vdW-DF2": {"no_value": "It isn't settled in this method."}}, "explaining_quantities": {"about": "These are for the first supercell, and the charges that came out stable, except those whose energy is only an estimate. Each functional relaxes from the last one's structure, and stops once it's predicted to gain under 8 meV more (16 in r²SCAN, after its first step), so distances may be a few hundredths of an Å off its own minimum, or still the last one's. One k-point can split bonds that should be equal, by as much as 6% for a soft centre in a narrow gap, and so a splitting of that size doesn't show a real distortion. A guest's move off its site may be false too. Orbitals are Kohn–Sham ones at the supercell's one k-point, which misses the band edges, and count from that functional's own valence-band top with no correction for the cell's charge, so they aren't transition levels. The nearest atoms needn't all be bonded.", "host_band_edges_on_r²SCAN+rVV10's_structure_with_the_mean_potentials_aligned": {"r²SCAN+rVV10": {"valence_band_top_eV": 0.0, "conduction_band_bottom_eV": 0.5}, "HSE06": {"valence_band_top_eV": -0.2, "conduction_band_bottom_eV": 0.67}}, "host_static_permittivity_in_r²SCAN_principal_values": [16.3, 16.3, 16.3], "r²SCAN+rVV10": {"moments_and_shares": "within VASP's atomic spheres", "by_charge": {"+1": {"is_settled": false, "nearest_atoms_Å": {"Ga": [2.25, 3.01], "Sb": [2.52, 2.52]}, "largest_move_of_a_host_atom_Å": 0.6, "the_cell's_moment_μB": 0, "highest_filled_orbital": {"eV": -0.26, "percent_on_the_guest": 1}, "lowest_empty_orbital": {"eV": 0.59, "percent_on_the_guest": 14}}, "0": {"is_settled": false, "nearest_atoms_Å": {"Ga": [2.26, 2.64], "Sb": [2.52, 3.0]}, "largest_move_of_a_host_atom_Å": 1.1, "percent_of_the_trapped_carrier_on_the_guest": 30}, "-1": {"is_settled": false, "nearest_atoms_Å": {"Ga": [2.23, 2.45], "Sb": [2.62, 2.89]}, "largest_move_of_a_host_atom_Å": 1.17, "the_cell's_moment_μB": 0, "highest_filled_orbital": {"eV": 0.11, "percent_on_the_guest": 20}, "lowest_empty_orbital": {"eV": 1.22, "percent_on_the_guest": 0}}}}, "HSE06": {"moments_and_shares": "Hirshfeld's and Voronoi's, in our DFT code", "by_charge": {"+1": {"nearest_atoms_Å": {"Ga": [2.27, 3.02], "Sb": [2.51, 2.51]}, "largest_move_of_a_host_atom_Å": 0.63, "the_cell's_moment_μB": 0, "highest_filled_orbital": {"eV": -0.32, "percent_on_the_guest": 1}, "lowest_empty_orbital": {"eV": 1.0, "percent_on_the_guest": 15}}, "-1": {"nearest_atoms_Å": {"Ga": [2.23, 2.44], "Sb": [2.6, 2.91]}, "largest_move_of_a_host_atom_Å": 1.17, "the_cell's_moment_μB": 0, "highest_filled_orbital": {"eV": 0.11, "percent_on_the_guest": 20}, "lowest_empty_orbital": {"eV": 1.62, "percent_on_the_guest": 0}}}}, "DD-RSH-CAM": {"moments_and_shares": "Hirshfeld's and Voronoi's, in our DFT code", "by_charge": {"+1": {"nearest_atoms_Å": {"Ga": [2.27, 3.0], "Sb": [2.51, 2.51]}, "largest_move_of_a_host_atom_Å": 0.63, "the_cell's_moment_μB": 0, "highest_filled_orbital": {"eV": -0.29, "percent_on_the_guest": 1}, "lowest_empty_orbital": {"eV": 0.96, "percent_on_the_guest": 15}}, "-1": {"nearest_atoms_Å": {"Ga": [2.24, 2.44], "Sb": [2.61, 2.9]}, "largest_move_of_a_host_atom_Å": 1.17, "the_cell's_moment_μB": 0, "highest_filled_orbital": {"eV": 0.11, "percent_on_the_guest": 20}, "lowest_empty_orbital": {"eV": 1.61, "percent_on_the_guest": 0}}}}}, "structure": {"host": {"relaxed_in": "r²SCAN+rVV10", "relaxed_by": "our DFT code", "cell": {"a": 6.105}, "sites": [["Ga", "4a", 0, 0, 0], ["Sb", "4c", 0.25, 0.25, 0.25]], "starting_structure": "a calculated one from the Materials Project"}, "defect_in_r²SCAN+rVV10": {"supercell_vectors_Å": [[9.157, 0.0, -9.157], [0.0, 9.157, -9.157], [9.157, 9.157, 0.0]], "the_16_nearest_atoms_from_the_guest_by_charge_Å": {"+1, not settled": [["Ga", -0.5, 2.14, -0.51], ["Sb", 0.89, -0.18, -2.35], ["Sb", -2.35, -0.2, 0.89], ["Ga", -0.68, -1.61, 2.45], ["Ga", 2.46, -1.61, -0.7], ["Sb", 0.87, -3.06, 0.86], ["Ga", 2.36, 1.59, 2.37], ["Sb", 1.02, 3.46, 1.02], ["Sb", 3.85, 0.07, 0.8], ["Sb", 0.8, 0.08, 3.86], ["Ga", -0.79, -1.54, -3.8], ["Ga", -3.82, -1.55, -0.79], ["Sb", -2.22, -3.05, -2.22], ["Sb", -2.21, 3.1, -2.21], ["Ga", -0.68, -4.54, -0.66], ["Ga", -3.7, 1.64, 2.37]], "0, not settled": [["Ga", 0.61, 2.12, -0.5], ["Sb", -1.59, 0.09, 1.96], ["Ga", -2.4, -1.01, -0.43], ["Sb", 2.18, 0.55, -1.99], ["Ga", 0.6, -1.13, 2.91], ["Sb", -0.92, -2.59, -1.94], ["Sb", 2.05, -2.46, 1.17], ["Ga", 0.62, -1.03, -3.43], ["Ga", 3.6, -0.97, -0.37], ["Ga", 0.58, -4.06, -0.34], ["Sb", -1.02, 3.58, -1.86], ["Sb", 2.06, 3.53, 1.18], ["Ga", -2.55, 2.32, 2.77], ["Sb", -3.98, 0.54, -1.86], ["Ga", -2.48, 2.04, -3.42], ["Sb", 2.13, 0.53, 4.27]], "-1, not settled": [["Ga", 0.52, 2.15, -0.35], ["Ga", -2.23, -0.88, -0.51], ["Sb", -1.66, 0.06, 2.03], ["Sb", 2.09, 0.58, -1.91], ["Ga", 0.53, -1.01, 3.0], ["Sb", 1.97, -2.37, 1.24], ["Sb", -0.94, -2.63, -1.96], ["Ga", 0.61, -1.02, -3.39], ["Ga", 3.56, -0.91, -0.31], ["Ga", 0.56, -4.02, -0.28], ["Sb", -1.04, 3.63, -1.78], ["Sb", 2.02, 3.56, 1.26], ["Ga", -2.45, 2.35, 2.79], ["Sb", -3.98, 0.59, -1.79], ["Ga", -2.51, 2.1, -3.37], ["Sb", -3.92, -2.5, 1.06]]}}}, "notes": {"on all the methods": ["Charges from +1 to −3 were calculated, in a supercell of 54 atoms whose images lie 12.9 Å apart. There, at one mean-value k-point, away from Γ, VASP relaxed 93 defect structures with PBEsol, and then, with r²SCAN+rVV10, the best at each charge that the defect held. A relaxation stops, often at its first step in the second functional, once it is predicted to gain under 4 meV more in the first or 8 meV in the second (16 after its first step), and that gain is counted. One that runs out of steps may have up to 50 meV left. The size correction (after Kumagai and Oba) uses a static permittivity of 16.3. Across a direct gap of only 0.53 eV that permittivity may be too large, and so the correction too small. Of the structures in PBEsol, 60 began from random places, at charges of +1, 0, −1, −2 and −3, and 19 of these came to no usable end. Where PBEsol left other forms near the best there, the lowest few were relaxed in r²SCAN+rVV10 too. Last, seven in PBEsol began from the best structure of a nearby charge. That stage, with its finds carried to nearby charges, lowered the first supercell's own state by 0.07 eV at +1. Since the first supercell's size can decide between close structures, three more of them, at charges of 0 and −1, were relaxed in r²SCAN+rVV10 in a larger one too. No clearly lower state came of that.", "Only its likeliest places and some random ones were calculated, so a lower one may have been missed.", "A guest that takes a host atom's site, and leaves that atom between the others, can count as this defect too, but the search often misses such forms. The values aren't compared with those of the two as separate defects, which may cost less.", "Only the nearest neighbours are listed, so longer bonds may be left out.", "Every value leaves out spin–orbit coupling, which in r²SCAN+rVV10 narrows the host's gap by 0.22 eV (42%).", "The host was relaxed with its symmetry kept. On a coarser k-mesh that both codes took, VASP's gap with the supercell's PAW files differs from our DFT code's in HSE06 by +0.007 eV (+0.8%), and in DD-RSH-CAM by +0.060 eV (+5.9%). The conduction-band bottom is set by our DFT code's gap, so depths below it from VASP's cells would change by as much against VASP's own.", "DD-RSH-CAM's share of exact exchange comes from the electronic permittivity in r²SCAN, and wasn't made self-consistent. Fitted to the screening in the random-phase approximation on r²SCAN's bands, its inverse range is 1.16 Å⁻¹.", "The search can still miss a lower structure. In 91 settled defects of a random sample, twelve further random starting structures at each charge that they held lowered the least energy at some Fermi level by over 0.1 eV in 11, in r²SCAN's first supercell. The median of those falls was 0.4 eV (17% of the gap), and the largest 1.9 eV. Counting unstable charges too, 27 of 424 states fell by over 0.1 eV. This record's values include no such further random structures.", "At a charge of +1, the stage with random starts replaced the search's earlier state, for a gain of under 0.5 eV. That earlier state didn't go on to any larger supercell or hybrid, where it could be the lower. ", "To scale any error here, 0.1 eV is 11% of this crystal's gap in HSE06. The tests and other runs of ours that the methods' notes cite mostly used earlier builds of the programs."], "on r²SCAN+rVV10": ["Aligned by the mean electrostatic potential, HSE06's valence-band top lies 0.20 eV below r²SCAN+rVV10's, and its conduction-band bottom 0.18 eV above r²SCAN+rVV10's, whose gap is 0.50 eV with the supercell's settings. Unless it is said below, a deep level stays put while those edges move, so its depth changes by that edge's shift.", "With r²SCAN+rVV10, VASP also relaxed the states that are stable or nearly so in a larger supercell, of 128 atoms whose images lie 17.3 Å apart, and corrected them likewise. That changed their energies by +0.09 eV at +1, +0.18 eV at 0 and +0.13 eV at −1. In that cell they and the perfect crystal were last relaxed with four k-points in place of one, which by itself changed their energies by up to 0.08 eV. One more state was run in that cell, but at a charge of 0, a carrier that was held in the first cell didn't stay localised there by our test, which can be too strict, so its energy is less sure. In the larger cell the trapped hole kept 24% of its orbital on its leading atom, against 30% in the first. So it isn't settled that the hole traps itself, and its trapped structure may come from the first cell's small size. The results include those changes, while the structures and the relaxation that follows a capture are the first cell's. Any other charge takes the change of the nearest one that was repeated. Counting from the valence-band top, the first cell alone gave (+1/0) at 0.40 eV; (0/−1) at 0.50 eV. Not all of that is settled. A still larger cell might move the formation energy by up to as much again, either way.", "At a charge of −1, it has 2 Ga at 2.23 to 2.45 Å and 1 Sb at 2.62 Å, and one Sb atom has moved 1.2 Å away from it, and two Sb have formed a bond of 3.19 Å. At a charge of +1, it has 1 Ga at 2.25 Å and 2 Sb at 2.52 Å. At a charge of 0 the defect has the localised hole. 30% of its orbital is on one P, with 22% in all on two Sb, up to 4.9 Å away. The P's 2 bonds to Ga, of 2.23 to 2.45 Å, lengthen by between 0.03 and 0.19 Å.", "At a charge of −3 it or the atoms near it can rearrange, but the best such structure that was found misses being stable by 0.30 eV where it comes nearest: it has 3 Ga at 2.31 to 2.55 Å and 1 Sb at 2.62 Å, and one Sb atom has moved 1.5 Å away from it, and two Sb have formed a bond of 2.86 Å.", "From its element at 0 K, whatever else that would form, it costs 0.61 eV less.", "The following capture's numbers are only for information, and aren't settled, since the energy of one of its two charges isn't. At a charge of 0 the defect can capture an electron from the conduction-band bottom, which frees 0.40 eV. The atoms then move, by 4.4 amu^½ Å in mass-weighted distance, and give 0.18 eV to phonons, so the emission peaks at 0.22 eV. Of that relaxation, 0.04 eV is the correction for the cell's size, mostly for the ions' polarisation beyond it. The motion and its forces are only those within the cell. By the forces that set off that motion, the phonons' mean energy is 23 meV, and so the Huang–Rhys factor is 8.0. That makes the band 0.15 eV wide at half its height in the cold, and 0.23 eV at 300 K. The two states' parabolas cross 0.07 eV up, which is the classical barrier to capture without light. Any error in HSE06's gap passes into these energies.", "At a charge of 0 the hole was trapped only in the first supercell, so it may be shallow, and that charge's energy and levels aren't settled. That charge may be the lowest in mid-gap, so the energy there isn't settled.", "These numbers aren't settled, and are only for information. The charges that came out stable are +1, 0 and −1. With the Fermi level at the valence-band top, the formation energy came out at 3.34 eV at a charge of 0. A localised carrier's energy is from an orbital of the distorted cell without it, and moves with its band edge from r²SCAN to HSE06. Counted from the valence-band top, the runs put the level (+1/0) at 0.47 eV and the level (0/−1) at 0.48 eV. In mid-gap the formation energy came out at 3.31 eV.", "The chemical potentials rest on energies at 0 K in r²SCAN+rVV10, by our DFT code, of the elements, the host and any competing phases, each relaxed within its symmetry and searched for lower magnetic states in small cells. Those phases were picked from lists of known and predicted crystals by earlier calculations and learned potentials' estimates, so one may have been missed. Unmeasured cells that seem to be only the host with a little of the guest weren't counted."], "on HSE06": ["Our DFT code then relaxed the perfect cell and six of the defect's structures in HSE06, on the same lattice but without dispersion forces. The perfect cell's atoms hardly moved. The valence-band top is the perfect cell's highest level, moved by HSE06's step from its k-point to the true top, and the gap of 0.9 eV is HSE06's by our DFT code.", "At each structure's end our DFT code searched for a lower electronic state, with the net spin free. The atoms were held in that search, so it can miss a state that is lower only once they have moved. For the states that count it found none more than 0.03 eV lower.", "With r²SCAN+rVV10, VASP also relaxed the states that are stable or nearly so in a larger supercell, of 128 atoms whose images lie 17.3 Å apart, and corrected them likewise. That changed their energies by +0.09 eV at +1, +0.18 eV at 0 and +0.13 eV at −1. In that cell they and the perfect crystal were last relaxed with four k-points in place of one, which by itself changed their energies by up to 0.08 eV. One more state was run in that cell, but at a charge of 0, a carrier that was held in the first cell didn't stay localised there by our test, which can be too strict, so its energy is less sure. HSE06 wasn't run in that cell, and its energies at those charges are given the same changes. Any other charge takes the change of the nearest one that was repeated.", "As the Fermi level rises through the gap, the defect's charge goes from +1 to −1. (+1/−1) lies 0.49 eV above the valence-band top and 0.39 eV below the conduction-band bottom. It takes more than one electron at once, but there the charge 0 lies 0.03 eV higher, so near that a negative U isn't shown.", "Counting from the valence-band top, the study from r²SCAN+rVV10's energies, in the same gap, has (+1/0) at 0.47 eV; (0/−1) at 0.48 eV. That study's energy at a charge of 0 isn't plain r²SCAN's, whose self-interaction tends to spread a carrier. The trapped hole's energy is taken from its orbital, as calculated in the same structure without that carrier. Not all of that study's levels are settled.", "At a charge of −1, it has 2 Ga at 2.23 to 2.44 Å and 1 Sb at 2.60 Å, and one Sb atom has moved 1.2 Å away from it, and two Sb have formed a bond of 3.21 Å. At a charge of +1, it has 1 Ga at 2.27 Å and 2 Sb at 2.51 Å.", "At a charge of −3 it can rearrange, but the best such structure that was found misses being stable by 0.41 eV where it comes nearest: it has 3 Ga at 2.31 to 2.55 Å and 1 Sb at 2.61 Å, and one Sb atom has moved 1.6 Å away from it, and two Sb have formed a bond of 2.85 Å.", "The defect's own relaxation in HSE06 gained 0.02 eV at +1, 0.01 eV at 0, 0.01 eV at −1, 0.01 eV at −2 and 0.01 eV at −3. With self-interaction taken out, the study in r²SCAN traps a hole 0.48 eV from the valence-band top, at a charge of 0. Methods can differ by half an eV or more on such a carrier, even on one structure.", "The following capture's numbers are only for information, and aren't settled, since one of its two states isn't counted as stable. At a charge of 0 the defect can capture an electron from the conduction-band bottom, which frees 0.42 eV. The atoms then move, by 4.3 amu^½ Å in mass-weighted distance, and give 0.19 eV to phonons, so the emission peaks at 0.23 eV. Of that relaxation, 0.04 eV is the correction for the cell's size, mostly for the ions' polarisation beyond it. The motion and its forces are only those within the cell. By the forces that set off that motion, the phonons' mean energy is 23 meV, and so the Huang–Rhys factor is 8.2. That makes the band 0.16 eV wide at half its height in the cold, and 0.24 eV at 300 K. The two states' parabolas cross 0.07 eV up, which is the classical barrier to capture without light. Any error in HSE06's gap passes into these energies. This capture is at the level (0/−1), 0.46 eV above the valence-band top and 0.42 eV below the conduction-band bottom. That isn't among the levels above, since the state at a charge of 0 misses being stable by 0.03 eV where it comes nearest. In that state, with one unpaired electron and 53% of the atoms' spin on one P and one Sb, it has 2 Ga at 2.27 to 2.66 Å and 1 Sb at 2.51 Å, and one Sb atom has moved 1.1 Å away from it, and two Sb have formed a bond of 3.29 Å."], "on DD-RSH-CAM": ["Our DFT code then relaxed the perfect cell and six of the defect's structures in DD-RSH-CAM, on the same lattice but without dispersion forces. The perfect cell's atoms hardly moved. The valence-band top is the perfect cell's highest level, moved by DD-RSH-CAM's step from its k-point to the true top, and the gap of 1.0 eV is DD-RSH-CAM's by our DFT code. DD-RSH-CAM's share of exact exchange falls from 100% at short range to 7% at long range, which is the inverse of the crystal's electronic permittivity, and is half way between at 0.4 Å.", "At each structure's end our DFT code searched for a lower electronic state, with the net spin free. The atoms were held in that search, so it can miss a state that is lower only once they have moved. For the states that count it found none more than 0.03 eV lower.", "With r²SCAN+rVV10, VASP also relaxed the states that are stable or nearly so in a larger supercell, of 128 atoms whose images lie 17.3 Å apart, and corrected them likewise. That changed their energies by +0.09 eV at +1, +0.18 eV at 0 and +0.13 eV at −1. In that cell they and the perfect crystal were last relaxed with four k-points in place of one, which by itself changed their energies by up to 0.08 eV. One more state was run in that cell, but at a charge of 0, a carrier that was held in the first cell didn't stay localised there by our test, which can be too strict, so its energy is less sure. DD-RSH-CAM wasn't run in that cell, and its energies at those charges are given the same changes. Any other charge takes the change of the nearest one that was repeated.", "As the Fermi level rises through the gap, the defect's charge goes from +1 to −1. (+1/−1) lies 0.44 eV above the valence-band top and 0.57 eV below the conduction-band bottom. It takes more than one electron at once, but there the charge 0 lies 0.03 eV higher, so near that a negative U isn't shown.", "Counting from the valence-band top, the study from r²SCAN+rVV10's energies, in HSE06's gap of 0.9 eV, has (+1/0) at 0.47 eV; (0/−1) at 0.48 eV. That puts (+1/0) 0.41 eV and (0/−1) 0.40 eV below HSE06's conduction-band bottom. That study's energy at a charge of 0 isn't plain r²SCAN's, whose self-interaction tends to spread a carrier. The trapped hole's energy is taken from its orbital, as calculated in the same structure without that carrier. Not all of that study's levels are settled.", "At a charge of −1, it has 2 Ga at 2.24 to 2.44 Å and 1 Sb at 2.61 Å, and one Sb atom has moved 1.2 Å away from it, and two Sb have formed a bond of 3.19 Å. At a charge of +1, it has 1 Ga at 2.27 Å and 2 Sb at 2.51 Å.", "At a charge of −3 it can rearrange, but the best such structure that was found misses being stable by 0.01 eV where it comes nearest: it has 3 Ga at 2.31 to 2.54 Å and 1 Sb at 2.61 Å, and one Sb atom has moved 1.6 Å away from it, and two Sb have formed a bond of 2.84 Å.", "The defect's own relaxation in DD-RSH-CAM gained 0.03 eV at +1, 0.01 eV at 0, 0.01 eV at −1, 0.02 eV at −2 and 0.02 eV at −3. With self-interaction taken out, the study in r²SCAN traps a hole 0.48 eV from the valence-band top, at a charge of 0. Methods can differ by half an eV or more on such a carrier, even on one structure.", "The following capture's numbers are only for information, and aren't settled, since one of its two states isn't counted as stable. At a charge of +1 the defect can capture an electron from the conduction-band bottom, which frees 0.55 eV. The atoms then move, by 16.0 amu^½ Å in mass-weighted distance, and give 0.41 eV to phonons, so the emission peaks at 0.13 eV. By the forces that set off that motion, the phonons' mean energy is 11 meV, and so the Huang–Rhys factor is 37. That makes the band 0.16 eV wide at half its height in the cold, and 0.35 eV at 300 K. The two states' parabolas cross 0.01 eV up, which is the classical barrier to capture without light. Any error in DD-RSH-CAM's gap passes into these energies. This capture is at the level (+1/0), 0.47 eV above the valence-band top and 0.55 eV below the conduction-band bottom. That isn't among the levels above, since the state at a charge of 0 misses being stable by 0.03 eV where it comes nearest. In that state, with one unpaired electron and 51% of the atoms' spin on one P and one Sb, it has 2 Ga at 2.27 to 2.65 Å and 1 Sb at 2.51 Å, and one Sb atom has moved 1.1 Å away from it, and two Sb have formed a bond of 3.27 Å."]}, "run_times": ["HSE06 single point, with a search for lower states, in our DFT code, 2 runs (54 to 55 atoms): 79 to 175 s each on 8 vCPUs (AMD EPYC).", "HSE06 relaxation, with a search for lower states, in our DFT code, 7 runs (54 to 55 atoms): 77 to 660 s each on 8 vCPUs (AMD EPYC, Intel Xeon).", "HSE06 band edges of the host in our DFT code (2 atoms): 7 s on 16 vCPUs (AMD EPYC).", "DD-RSH-CAM single point, with a search for lower states, in our DFT code, 2 runs (54 to 55 atoms): 216 to 271 s each on 8 vCPUs (AMD EPYC).", "DD-RSH-CAM relaxation, with a search for lower states, in our DFT code, 8 runs (54 to 55 atoms): 134 to 1,438 s each on 8 vCPUs (AMD EPYC, Intel Xeon).", "DD-RSH-CAM band edges of the host in our DFT code (2 atoms): 6 s on 16 vCPUs (AMD EPYC).", "HSE06 single point of a reference in our DFT code (4 atoms): 9 s on 8 vCPUs (AMD EPYC).", "r²SCAN+rVV10 single point, with a search for lower states, in our DFT code, 4 runs (54 to 55 atoms): 42 to 51 s each on 8 vCPUs (AMD EPYC).", "r²SCAN+rVV10 single point of a reference in our DFT code (4 atoms): 5 s on 8 vCPUs (AMD EPYC)."]}